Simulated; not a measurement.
{"formula": "ZrTi3Cu2", "space_group": "P4mm", "property": "surface energy and work function", "of": {"face": "(1 0 1)", "terminations": ["Cu, with Cu at 0.10 Å and ZrTi at 1.00 Å beneath it as cut", "2 Ti, with ZrTi at 0.92 Å beneath it as cut"]}, "method": {"name": "r²SCAN on a slab", "program": "dft", "known_error": "In our r²SCAN tests, work functions were 0.2 eV too low on average and up to 0.7 (37 faces of 16 crystals), and five elements' mean surface energies within 21% of measurement; compounds' are untested."}, "notes": ["The surface stress is rough: in our test on one face of a metal, it went from 0.8 to 1.9 N/m with the mesh and the thickness.", "The cut breaks 17.9 Ti–Cu (2.63 to 2.69 Å), 14.9 Ti–Ti (2.80 to 3.01 Å), 6.0 Cu–Cu (3.01 Å), 6.0 Zr–Cu (2.92 Å), 6.0 Zr–Ti (2.98 Å) and 3.0 Zr–Zr (3.01 Å) bonds per nm², for the two new faces together.", "The slab's two sides differ, so its energy and stress are their means, and any pair of numbers is in the order of the terminations.", "The slab is bare and stoichiometric. A learned potential (PET-OMat) chose its cut and starting positions, from which r²SCAN relaxed it, with its middle held. A reconstruction may have been missed, and no other thickness was tried."], "values": {"mean_surface_energy_J_per_m2": 2.21, "work_function_eV": [4.03, 3.67], "mean_tensile_surface_stress_averaged_over_directions_N_per_m": 2.1, "outer_atoms_move_out_from_slab_middle_A": [{"Cu": -0.16}, {"Ti": -0.15}]}, "structure": {"cell": {"a": 3.01, "c": 10.715}, "sites": [["Zr", "1a", 0, 0, 0], ["Ti", "1a", 0, 0, 0.3302], ["Ti", "1b", 0.5, 0.5, 0.4993], ["Ti", "1b", 0.5, 0.5, 0.805], ["Cu", "1a", 0, 0, 0.6527], ["Cu", "1b", 0.5, 0.5, 0.1859]], "relaxed_in": "r²SCAN", "starting_structure": "a calculated one from the Open Quantum Materials Database", "slab": {"atoms": 30, "thickness_A": 14.5, "surface_cell": {"a": 3.01, "b": 11.13, "gamma": 90.0}}}, "ground_state": {"method": "r²SCAN", "program": "dft", "energy_above_hull_meV_per_atom": 16, "magnetic_order": "none"}, "notes_on_the_results": {"notes": ["Another cut of this face gives 2.21 J/m², as the mean of its two sides."]}, "run_times": {"this_property": ["The learned potential PET-OMat, first guess at the structure, which DFT may not use (6 atoms): 9 s on 4 vCPUs (AMD EPYC).", "The learned potential PET-OMat, screening and relaxations of candidate slabs, 3 runs (at most 112 atoms): from 51 s (1 face) to 3.4 min (14 faces) on 16 vCPUs (AMD EPYC), summing to 5.1 min.", "r²SCAN relaxation in a fixed cell, 2 runs (6 atoms, 144 k-points, cell with vacuum): 25 s (4 steps) and 43 s (5 steps) on 4 vCPUs (Intel Xeon).", "r²SCAN relaxation in a fixed cell, 4 runs (cell with vacuum): from 2.2 min to 7.4 min (both of those: 60 atoms, 24 k-points, 6 steps) on 16 vCPUs, summing to 16 min.", "r²SCAN single point, 5 runs (6 atoms): from 22 s (324 k-points, cell with vacuum) to 2.6 min (2,376 k-points) on 4 vCPUs (Intel Xeon), summing to 6.0 min.", "r²SCAN single point, 6 runs: from 27 s (12 atoms, 1,242 k-points) to 3.6 min (60 atoms, 54 k-points, cell with vacuum) on 16 vCPUs, summing to 8.8 min.", "Together these used 8.5 vCPU-hours.", "These runs were for 6 cuts of its faces together."]}}